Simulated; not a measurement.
{"formula": "Ag2In2SiS6", "space_group": "Cc", "property": "large polarons", "method": {"name": "r²SCAN, by Fröhlich's model and Feynman's solution of it, from the band masses, the Born charges and the vibrations at Γ", "program": "dft", "known_error": "In our tests on six simple semiconductors and halides, the electrons' coupling lay within 20% of the value that follows from measurements in five (listed by Devreese, arXiv:cond-mat/0004497) and was half of it in CuCl (whose measured phonon we took from memory), and holes, edges of d or f bands and compounds of Pb, Bi or Po weren't tested."}, "notes": ["Spin–orbit coupling is left out. Where an edge is made of the levels of In, other than s levels, it can change that carrier's mass severalfold, and the other values change with the mass.", "Masses are in electron masses, at the polar phonons' energy from each band edge, and α is the Fröhlich coupling. The model leaves out short-range forces, which can trap a carrier whatever its α.", "The remaining notes are on the crystal's structure and ground state.", "r²SCAN puts Cu's and Ag's filled d levels too high, so such a compound's gap is typically 0.6 to 1.1 eV too narrow, and can close."], "caution": "Some of these results are doubtful; see the notes after them.", "values": {"electron_frohlich_coupling": 0.861, "electron_polaron_binding_meV": 22, "electron_polaron_mass_m_e": 0.28, "hole_frohlich_coupling": 1.88, "hole_polaron_binding_meV": 48, "hole_polaron_mass_m_e": 1.6, "mean_longitudinal_polar_phonon_meV": 25}, "structure": {"cell": {"a": 12.247, "b": 7.209, "c": 12.225, "beta": 109.39}, "sites": [["Ag", "4a", 0, 0.0871, 0], ["Ag", "4a", 0.1998, 0.2908, 0.6515], ["In", "4a", 0.019, 0.4055, 0.3023], ["In", "4a", 0.3388, 0.0616, 0.0001], ["Si", "4a", 0.2722, 0.2327, 0.2445], ["S", "4a", 0.0087, 0.2633, 0.4838], ["S", "4a", 0.2021, 0.2564, 0.0613], ["S", "4a", 0.2011, 0.003, 0.7994], ["S", "4a", 0.2231, 0.474, 0.3183], ["S", "4a", 0.393, 0.2293, 0.6156], ["S", "4a", 0.4551, 0.2401, 0.2957]], "relaxed_in": "r²SCAN", "starting_structure": "a calculated one from the Materials Project"}, "ground_state": {"method": "r²SCAN", "program": "dft", "energy_above_hull_meV_per_atom": 0, "magnetic_order": "none"}, "notes_on_the_results": {"notes": ["ε∞ is 5.85 and ε₀ is 9.90, and 1/ε∞ − 1/ε₀, as a mean over directions, is 0.0697. The longitudinal polar modes that screen most lie between 9 and 66 meV. One mean stands for them only roughly.", "Electrons, at Γ: the conductivity mass is 0.24, and α uses ⟨√m⟩² = 0.24. Summed over the polar modes, α is 0.86, and with a mean phonon of 25 meV the length √(ħ/2mω) is 25.2 Å. The polaron is bound by 21.6 meV, and its mass is 0.28.", "Holes, at Γ: the conductivity mass is 1.1, and α uses ⟨√m⟩² = 1.2. Summed over the polar modes, α is 1.88, and with a mean phonon of 25 meV the length √(ħ/2mω) is 11.6 Å. The polaron is bound by 47.8 meV, and its mass is 1.6.", "With so narrow a calculated gap, ε∞ and a light band's mass can be far off, and the polarons' values with them."]}, "run_times": {"this_property": ["r²SCAN DFPT Γ-point phonons, permittivity and Born charges with their ground state (22 atoms, 63 k-points, further k-points of its own for the field's response): 4.5 min on 16 vCPUs (AMD EPYC).", "r²SCAN single point with band energies (22 atoms, 24 k-points, bands at 105 k-points): 44 s on 16 vCPUs (AMD EPYC).", "Together these used 85 vCPU-minutes."]}}